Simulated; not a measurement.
{"material": "amorphous Si₃₀Ta₂₆Hf₂₅Ti₁₉ oxide", "family": "amorphous high-κ oxides", "design": {"base": "Hf", "second": "Ti", "second_percent": 19, "third": "Si", "third_percent": 30, "fourth": "Ta", "fourth_percent": 26, "nitrogen": 0}, "nominal_atomic_percent": {"Hf": 7.99, "O": 68.05, "Si": 9.58, "Ta": 8.31, "Ti": 6.07}, "method": "One cell of this glass, which learned potentials quenched from the melt and DFT then relaxed. One cell's values scatter about the glass's. Springs kept the hot anions from pairing. So fast a quench leaves more disorder than a real glass has, and the composition may really crystallise or unmix. VASP then calculated the cells in r²SCAN+rVV10 at one k-point, without spin. A cell counts as relaxed if no force is over 0.15 eV/Å. A learned potential proposes how the ions follow a strain or a field, and directions in which it slides are pinned. That can leave one cell's modulus a fifth too high. The moduli are Voigt's averages, an upper bound. Neighbours are counted within 1.32 times the cation's usual distance to its three nearest anions, and their means are over the cations. The mean bond length averages each kind of bond's median. The formation energy is from the elements' crystals and molecules, whose runs had their own cutoff and k-meshes, with no correction. The electrons' responses are plain r²SCAN's. The spectrum is of independent electrons on a finer mesh, with the empty bands raised by HSE06's shift. Tauc's line is fitted where α is 30,000 to 200,000 per cm, and no gap is given where it ends well below the cells' lowest transitions. The index is at 633 nm, from ε∞ in a finite field, with that spectrum's dispersion.", "check_against_measurements": {"summary": "Against measurements on dense films and bulk glasses of oxides and oxynitrides, this method's mean error, and its root-mean-square error in a change, were: density 1% low and 5% (45 cases); Young's modulus 18% low and 21% (29 cases); index 1% high and 3% (34 cases); dielectric constant κ 3% low and 37% (76 cases); Tauc gap 13% low and 23% (31 cases, and 1 with no value). Over amorphous materials of all sorts, they were 1% high and 2% for 50 bond lengths, and 1% high and 13% for 53 coordination numbers. No formation energy or thermal conductivity was compared.", "properties": {"density": {"bar": "met", "least_change_taken_as_resolved": "12%"}, "Young's modulus": {"bar": "missed, with an error in a change of 21% (23% among films), against a bar of 11% and 64% for predicting no change", "least_change_taken_as_resolved": "26%"}, "refractive index": {"bar": "missed, with an error in a change of 4.1% among films, against a bar of 3.5% and 19% for predicting no change", "least_change_taken_as_resolved": "7%"}, "dielectric constant κ": {"bar": "missed, with an error in a change of 37% (45% among films), against a bar of 15% and 90% for predicting no change", "least_change_taken_as_resolved": "57%"}, "Tauc gap": {"bar": "missed, with an error in a change of 23%, against a bar of 9% and 39% for predicting no change", "least_change_taken_as_resolved": "26%"}, "mean bond length": {"bar": "missed, with an error in a change of 2.7% among films, against a bar of 2% and 22% for predicting no change", "least_change_taken_as_resolved": "4%"}, "mean coordination number": {"bar": "missed, with an error in a change of 13% (15% among films), against a bar of 10% and 69% for predicting no change", "least_change_taken_as_resolved": "17%"}}}, "atoms_in_the_cell": {"Hf": 8, "O": 68, "Si": 10, "Ta": 8, "Ti": 6}, "density_g_per_cm3": 5.842, "youngs_modulus_gpa": 82.177, "mean_coordination": 5.188, "mean_bond_length_angstrom": 1.897, "formation_energy_ev_per_atom": -3.2, "static_dielectric_constant": 14.766, "refractive_index": 1.968, "tauc_gap_ev": 4.542, "bulk_modulus_gpa": 54.771, "shear_modulus_gpa": 32.872, "electronic_dielectric_constant": 3.743, "hse06_gap_between_levels_at_gamma_ev": 4.456, "failures": [], "structure_from_the_learned_potential": {"cubic_cell_side_angstrom": 10.986, "positions_angstrom": {"Hf": [[0.299, 9.653, 7.297], [8.778, 8.136, 4.797], [5.903, 8.156, 10.165], [0.82, 9.933, 3.831], [7.626, 2.44, 4.375], [5.938, 8.972, 2.412], [0.511, 6.495, 2.854], [10.591, 4.005, 4.976]], "O": [[0.441, 10.768, 1.837], [1.167, 8.351, 2.835], [4.892, 9.659, 3.965], [9.577, 2.102, 5.37], [3.538, 4.218, 6.478], [2.678, 10.054, 0.29], [7.513, 7.822, 3.09], [9.546, 9.167, 6.36], [4.676, 7.443, 2.366], [7.169, 10.522, 3.262], [8.985, 3.799, 3.404], [1.656, 4.418, 0.144], [4.071, 5.492, 10.812], [5.924, 9.517, 0.524], [10.825, 8.668, 0.216], [4.069, 3.89, 3.034], [9.642, 9.84, 3.778], [0.681, 5.32, 6.206], [8.282, 4.585, 0.713], [4.794, 3.02, 0.533], [10.555, 7.139, 4.642], [8.982, 1.302, 2.796], [7.939, 0.351, 8.306], [9.905, 3.612, 8.947], [7.025, 3.978, 5.405], [5.63, 5.613, 7.387], [7.167, 9.528, 5.818], [10.584, 0.898, 7.778], [3.873, 10.707, 9.029], [3.746, 3.524, 9.114], [2.414, 10.967, 3.423], [7.128, 1.252, 6.047], [6.994, 7.0, 0.421], [6.944, 2.677, 2.258], [6.199, 5.41, 2.67], [4.382, 0.733, 1.884], [8.629, 2.298, 10.685], [2.174, 2.046, 1.288], [5.693, 1.569, 4.107], [10.338, 0.204, 10.452], [1.809, 6.956, 10.466], [4.003, 8.271, 9.735], [1.407, 8.886, 5.691], [4.616, 10.815, 6.457], [7.569, 3.04, 8.007], [10.38, 6.261, 9.65], [4.822, 5.978, 4.95], [7.019, 8.598, 8.627], [2.423, 6.465, 4.309], [0.806, 2.777, 6.206], [9.389, 4.735, 6.511], [0.629, 4.609, 3.492], [2.502, 6.03, 1.885], [8.912, 10.094, 1.294], [9.605, 6.422, 2.177], [7.783, 6.754, 5.858], [10.725, 3.013, 1.229], [1.609, 9.339, 8.927], [9.829, 9.212, 8.739], [6.236, 4.321, 9.907], [1.313, 4.506, 8.434], [8.214, 5.504, 8.578], [3.205, 6.777, 6.882], [2.872, 1.533, 7.464], [5.514, 1.52, 8.16], [0.889, 2.226, 9.975], [0.423, 0.106, 5.649], [0.445, 7.393, 7.636]], "Si": [[4.699, 4.059, 10.295], [1.167, 2.934, 0.432], [7.047, 1.55, 7.654], [3.019, 9.556, 9.777], [4.187, 0.666, 7.788], [2.526, 5.768, 0.28], [4.309, 5.648, 6.458], [10.441, 10.148, 0.694], [10.827, 1.478, 6.246], [8.697, 10.695, 2.767]], "Ta": [[7.441, 5.209, 6.783], [10.615, 5.2, 8.085], [5.89, 10.73, 5.082], [4.147, 5.85, 3.192], [1.57, 6.974, 5.922], [8.893, 2.951, 1.574], [7.715, 6.145, 1.872], [5.04, 2.415, 2.315]], "Ti": [[10.209, 1.702, 9.499], [8.277, 9.569, 7.814], [2.58, 3.336, 7.724], [2.544, 0.293, 1.666], [0.353, 7.786, 9.705], [7.991, 4.001, 9.648]]}}, "structure_relaxed_by_dft": {"cubic_cell_side_angstrom": 10.88, "positions_angstrom": {"Hf": [[0.249, 9.638, 7.267], [8.672, 8.04, 4.738], [5.775, 7.872, 9.98], [0.829, 9.892, 3.846], [7.496, 2.4, 4.327], [5.816, 8.992, 2.296], [0.585, 6.487, 2.793], [10.491, 4.009, 4.884]], "O": [[0.435, 10.682, 1.858], [1.278, 8.325, 2.864], [4.774, 9.544, 3.928], [9.434, 2.136, 5.329], [3.526, 4.195, 6.354], [2.616, 9.812, 0.355], [7.396, 7.821, 3.007], [9.444, 9.032, 6.326], [4.682, 7.383, 2.264], [7.064, 10.489, 3.243], [8.862, 3.81, 3.357], [1.76, 4.355, 0.147], [4.117, 5.511, 10.643], [5.844, 9.314, 0.353], [10.697, 8.534, 0.318], [4.03, 3.845, 2.992], [9.548, 9.738, 3.759], [0.716, 5.251, 6.122], [8.274, 4.547, 0.701], [4.715, 2.977, 0.492], [10.504, 7.073, 4.617], [8.944, 1.307, 2.817], [7.797, 0.309, 8.241], [9.831, 3.573, 8.9], [6.89, 3.928, 5.349], [5.567, 5.6, 7.382], [7.097, 9.392, 5.73], [10.429, 0.908, 7.727], [3.742, 10.719, 9.071], [3.708, 3.518, 8.971], [2.406, 0.086, 3.454], [7.026, 1.215, 5.981], [7.01, 6.858, 0.343], [6.857, 2.6, 2.213], [6.153, 5.345, 2.656], [4.433, 0.562, 1.817], [8.527, 2.251, 10.589], [2.257, 1.999, 1.314], [5.534, 1.548, 4.084], [10.292, 0.183, 10.351], [1.797, 6.914, 10.346], [3.914, 8.183, 9.482], [1.377, 8.855, 5.714], [4.563, 10.631, 6.499], [7.527, 3.039, 7.889], [10.266, 6.154, 9.665], [4.821, 6.002, 4.914], [6.901, 8.387, 8.472], [2.419, 6.398, 4.259], [0.789, 2.78, 6.149], [9.314, 4.708, 6.448], [0.64, 4.579, 3.384], [2.536, 6.01, 1.846], [8.79, 10.033, 1.279], [9.537, 6.432, 2.202], [7.694, 6.639, 5.759], [10.675, 2.927, 1.169], [1.529, 9.272, 8.852], [9.692, 9.083, 8.709], [6.22, 4.261, 9.796], [1.297, 4.473, 8.371], [8.183, 5.482, 8.503], [3.157, 6.745, 6.847], [2.805, 1.517, 7.333], [5.43, 1.556, 8.099], [0.993, 2.17, 9.852], [0.36, 0.146, 5.604], [0.375, 7.227, 7.602]], "Si": [[4.676, 4.021, 10.145], [1.257, 2.876, 0.419], [6.963, 1.55, 7.59], [2.948, 9.454, 9.692], [4.108, 0.677, 7.768], [2.558, 5.749, 0.24], [4.274, 5.641, 6.404], [10.336, 10.045, 0.712], [10.67, 1.515, 6.207], [8.602, 10.604, 2.765]], "Ta": [[7.351, 5.113, 6.743], [10.53, 5.223, 7.986], [5.772, 10.592, 5.06], [4.167, 5.794, 3.151], [1.544, 6.935, 5.846], [8.843, 2.905, 1.568], [7.671, 6.121, 1.87], [4.954, 2.327, 2.263]], "Ti": [[10.152, 1.727, 9.457], [8.145, 9.425, 7.75], [2.536, 3.324, 7.582], [2.555, 0.226, 1.673], [0.271, 7.7, 9.649], [7.991, 3.998, 9.611]]}}, "run_times": ["melt and quench on the learned potential PET-MAD-S 1.6 (with VASP's single points, to correct its pressure), 6 runs (97 to 100 atoms): 5,019 to 12,192 s each on 4 vCPUs (AMD EPYC, Intel Xeon).", "r²SCAN+rVV10 relaxation in VASP, 6 runs (97 to 100 atoms): 494 to 3,596 s each on 16 vCPUs (AMD EPYC, Intel Xeon).", "r²SCAN response to a field in VASP, 4 runs (97 to 100 atoms): 1,080 to 2,137 s each on 16 vCPUs (AMD EPYC, Intel Xeon).", "r²SCAN+rVV10 force constants in VASP, 4 runs (97 to 100 atoms): 619 to 764 s each on 16 vCPUs (AMD EPYC, Intel Xeon).", "r²SCAN+rVV10 elastic constants in VASP, 5 runs (97 to 100 atoms): 1,121 to 1,490 s each on 16 vCPUs (AMD EPYC, Intel Xeon).", "HSE06 levels in VASP, 4 runs (97 to 100 atoms): 220 to 400 s each on 16 vCPUs (AMD EPYC).", "r²SCAN optical spectrum in VASP, 4 runs (97 to 100 atoms): 636 to 907 s each on 16 vCPUs (AMD EPYC, Intel Xeon).", "r²SCAN+rVV10 elastic constants in VASP, with no result: 1,452 s on 16 vCPUs (AMD EPYC)."]}